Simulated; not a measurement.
{"formula": "VSiO(PO4)2", "space_group": "P4/ncc", "property": "surface energy and band edges", "of": {"face": "(1 1 0)", "terminations": ["half a plane of V2O6, with P at 0.85 Å beneath it as cut", "half a plane of V2O6, with P at 0.85 Å beneath it as cut"]}, "method": {"name": "r²SCAN+U (U = 1 eV on V) on a slab", "program": "dft"}, "notes": ["The cut leaves half of one plane on each side, and a face that ends in a whole plane can have very different values.", "The cut breaks 7.9 V–O (1.98 Å) bonds per nm², for the two new faces together.", "The slab's two sides end in the same planes, but their atoms may lie differently, so its energy and stress are their means, and any pair of numbers has one for each.", "In the slab's middle, the orbitals that have a U started from the crystal's own filling. Near its faces they went on from a thinner slab's, which had started from that too. The free atoms were slightly shaken. The outer ions' other fillings weren't searched, and one may lie lower.", "The slab is bare and stoichiometric. A learned potential (PET-OMat) chose its cut and starting positions, from which r²SCAN+U relaxed it, with its middle held.", "The remaining notes are on the crystal's structure and ground state.", "r²SCAN+U can choose the wrong magnetic order, or give one to a crystal that really has none.", "A U can give moments to a compound with one d electron that really has none, as it does the metal SrVO₃, and VO₂, whose ions really pair."], "caution": "Some of these results are doubtful; see the notes after them.", "values": {"mean_surface_energy_J_per_m2": null, "ionisation_energy_eV": null, "electron_affinity_eV": null}, "structure": {"origin_choice": 2, "cell": {"a": 8.739, "c": 8.151}, "sites": [["V", "4c", 0.25, 0.25, 0.1445], ["Si", "4b", 0.75, 0.25, 0], ["P", "8f", 0.0706, 0.9294, 0.25], ["O", "4c", 0.25, 0.25, 0.4489], ["O", "16g", 0.0886, 0.0963, 0.6902], ["O", "16g", 0.1094, 0.6905, 0.6115]], "relaxed_in": "r²SCAN+U (U = 1 eV on V)", "starting_structure": "a measured one from the Crystallography Open Database", "slab": {"atoms": 156, "thickness_A": 18.5, "surface_cell": {"a": 8.15, "b": 12.36, "gamma": 90.0}}}, "ground_state": {"method": "r²SCAN+U", "program": "dft", "energy_above_hull_meV_per_atom": 6, "magnetic_order": "antiferromagnetic", "kind_of_order_is_decided_in_this_method": false}, "notes_on_the_results": {"notes": ["The slab, or the cell that it's set against, may not have kept the crystal's state of spins and orbitals, since the slab has under a quarter of that cell's gap. So its figures are unreliable, and none is given as a value.", "The remaining notes are on the crystal's structure and ground state.", "The magnetic order is undecided, since the lowest states are too close to rank with confidence.", "The gap depends on the order: in r²SCAN+U and on the same k-points, another state, with a net moment of 1.0 μB per formula unit, has a gap that is 0.11 eV narrower."], "on_the_method": {"known_error": "None applies, since it gives no value."}}, "run_times": {"this_property": ["The learned potential PET-OMat, first guess at the structure, which DFT may not use (52 atoms): 9 s on 4 vCPUs (AMD EPYC).", "The learned potential PET-OMat, screening and relaxations of candidate slabs, 6 runs: from 8 s (at most 96 atoms) to 18 min (at most 200 atoms, 9 faces) on 16 vCPUs (AMD EPYC), summing to 33 min.", "r²SCAN+U relaxation in a fixed cell, 9 runs (spin-polarised): from 74 s (52 atoms, 3×3×3 k-mesh, 6 steps) to 11 min (156 atoms, 6 k-points, cell with vacuum, 9 steps) on 16 vCPUs, summing to 44 min.", "r²SCAN+U relaxation in a fixed cell (156 atoms, 10 k-points, spin-polarised, cell with vacuum, 7 steps): 11 min on 32 vCPUs (AMD EPYC).", "r²SCAN+U single point, 13 runs (spin-polarised): from 21 s (52 atoms, 24 k-points) to 16 min (156 atoms, 21 k-points, cell with vacuum) on 16 vCPUs (AMD EPYC), summing to 50 min.", "r²SCAN+U single point (156 atoms, 35 k-points, spin-polarised, cell with vacuum): 17 min on 32 vCPUs (AMD EPYC).", "r²SCAN+U single point with band energies, 3 runs (spin-polarised): from 21 s (52 atoms, 3×3×3 k-mesh, bands at 1 k-point) to 11 min (156 atoms, 12 k-points, bands at 17 k-points, cell with vacuum) on 16 vCPUs (AMD EPYC), summing to 19 min.", "HSE06 single point with band energies (52 atoms, 3×3×3 k-mesh, bands at 2 k-points, spin-polarised): 97 s on 32 vCPUs (AMD EPYC).", "HSE06 single point (104 atoms, 4 k-points, spin-polarised, cell with vacuum): 1.7 h on 32 vCPUs (AMD EPYC).", "Together these used 111 vCPU-hours.", "These runs were for 4 cuts of its faces together."]}}